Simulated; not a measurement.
{"step": "MoCl5* → MoCl4* + Cl*", "face": "Mo(321)", "about": "Part of a network of reactions for the thermal atomic layer deposition of Mo on itself. The slab was cut from the crystal at rev-vdW-DF2's lattice (a = 3.149 Å), and is 8.2 Å thick, with its lowest 45% of atoms held. It has narrow (110) terraces, between close-packed steps. In rev-vdW-DF2's tests of this slab with Cl, CO and an adatom, a finer k-mesh than the energies' moved an energy of adsorption by up to 0.02 eV (0.9%), a wider cell (where the site was the same) by 0.010 eV (0.5%), and more held layers by 0.007 eV (0.4%), where the percentages are of those energies' mean size.", "method": "Plane-wave PAW DFT in our DFT code. rev-vdW-DF2 made the structures and vibrations, from starts that learned potentials proposed, and r²SCAN+rVV10, optB88-vdW and RPBE are single points on those structures. optB88-vdW is close kin to rev-vdW-DF2, so their agreement shows little, and RPBE has no dispersion, so it binds large fragments too weakly. A star marks what is adsorbed. Each fragment is alone in its cell on a clean face, where a film that grows is crowded and rough. Energies are electronic, with no zero-point energy unless they say so. The slab is Mo66, with its lowest 30 atoms held, in a cell of 1.11 nm² by 25 Å, with a dipole correction. Its k-mesh is 2×2 shifted for structures and 3×3 for energies, which are extrapolated from a Gaussian smearing of 0.2 eV. Each energy had a search for lower electronic states. rev-vdW-DF2's also tested for a magnet, and the other methods have spin only where it found one. Wavenumbers are with the slab held still, so by the reduced mass the stretch of a bond to one of its atoms is too low, by up to about half where that atom is much the lighter. Reactants and products are each at their lowest found, and apart, from runs that aren't among those timed here. For a metal complex that any cycle doses, a whole silane, H2, O2, O3 and N2O, that is only among the forms in which it lands from the gas. Free molecules and solids were relaxed in rev-vdW-DF2 too, in cells and meshes of their own, and each method has one cutoff for them and the slab. Atoms count as bonded within 1.22 times the sum of their covalent radii plus 0.1 Å, and hollows of different stacking aren't told apart.", "search": "The learned potential PET-MAD began 18 scans and 40 guesses with the bonds half made, and refined the lowest, which it also tried at 24 other places. Another learned potential climbed from 32 copies of the lowest tops. DFT tried 3 of the lowest paths, and a lower one may exist. Moves between sites and conformers are taken to be faster than the step. One calculator jumped between all these structures, which is the likely cause of any warning on its trajectory's energy.", "known_errors": ["Against 15 barriers of small molecules on Ru, Rh, Ir and NiAl, derived from measurements (three are those of functionals that match molecular beams, one of them RPBE), the mean absolute error was 0.41 eV (46% of the mean size) in rev-vdW-DF2, 0.50 (55%) in r²SCAN+rVV10, 0.35 (39%) in optB88-vdW and 0.16 (18%) in RPBE. On average rev-vdW-DF2 put the 7 from the gas 0.56 eV (77%) too low, the 5 splittings on the surface 0.29 eV (31%) too low and the 3 recombinations 0.28 eV (22%) too high. In rev-vdW-DF2, 29 differences between them of over 0.2 eV (0.87 on average) were 58% off, and 86% had the right sign. So rev-vdW-DF2 missed our pass mark (0.2 eV and 25%, with differences under 50% off and 85% right in sign). RPBE met it. Trends between faces are barely tested. No measured case had a halogen, a precursor or a large ligand, or was on Mo or a silicide.", "In all 26 whole reactions that were checked against tabulated enthalpies (of metal halides, carbonyls and RuO₄), all four methods put the way from the gaseous precursor to the film too far uphill, by a mean 1.6 to 1.9 eV a molecule (47% to 57% of the mean size). Their spread doesn't show this error, and how it's shared among the steps is unknown.", "A random 162 steps were searched again on PET-MAD alone, about three times as hard and from another seed. In rev-vdW-DF2 its top was over 0.1 eV lower (about 14% of a typical barrier) in 24, and that much higher in 11. Only 10 of the lower ones were converged saddles that lead to the products, and those were at most 0.5 eV lower.", "As a test of the program alone, VASP made r²SCAN+rVV10 single points on the same structures for 1099 steps of smaller fragments without spin. Its barriers differed from our DFT code's by a mean 0.004 eV (0.6% of their mean size), and by at most 0.03."], "outcome": "The top is a saddle that was converged on DFT's forces, with a negative curvature along its mode. DFT relaxations from its two sides gave the structures before and after it. Those could stop at 0.05 eV/Å, so either may be a shelf and no true minimum. The saddle's mode hardly changes the reacting Mo–Cl distance, so it's mainly another motion, such as a turn, a slide or an approach to the slab.", "top_above_the_reactants_eV": {"rev-vdW-DF2": 0.0, "r²SCAN+rVV10": -0.01, "optB88-vdW": 0.0, "RPBE": 0.0, "range": "0.01 eV, of values near zero (0.01 eV without RPBE)"}, "top_above_the_free_molecule_eV": {"rev-vdW-DF2": -7.03, "r²SCAN+rVV10": -7.65, "optB88-vdW": -6.9, "RPBE": -4.84, "range": "2.81 eV, 43% of their mean size (0.75 eV without RPBE)", "signs": "agree"}, "reaction_energy_eV": {"rev-vdW-DF2": -1.16, "r²SCAN+rVV10": -1.27, "optB88-vdW": -1.25, "RPBE": -1.3, "range": "0.14 eV, 11% of their mean size (0.11 eV without RPBE)", "signs": "agree"}, "rates": {"about": "By transition-state theory, at kT/h over the highest in free energy of the top and the two sides, with no tunnelling, diffusion or count of equivalent paths. Where two fragments meet, a constant is per site, and is to be multiplied by both coverages. The adsorbate's atoms vibrate harmonically on a rigid slab, with imaginary modes and those under 50 cm⁻¹ raised to that, which understates the entropy of what is loosely bound.", "°C": [200, 300, 400], "forward": {"rev-vdW-DF2_zero_point_change_to_the_top_eV": -0.01, "rev-vdW-DF2_prefactor_over_the_top_at_300_°C_per_s": "1.9e+12", "log10_rate_constant_per_s": {"rev-vdW-DF2": [12.3, 12.3, 12.3], "r²SCAN+rVV10": [12.5, 12.5, 12.5], "optB88-vdW": [12.3, 12.3, 12.3], "RPBE": [12.4, 12.4, 12.4], "range": [0.2, 0.2, 0.2], "range_without_RPBE": [0.2, 0.2, 0.2]}}, "backward": {"rev-vdW-DF2_zero_point_change_to_the_top_eV": 0.01, "rev-vdW-DF2_prefactor_over_the_top_at_300_°C_per_s": "6.1e+11", "log10_rate_constant_per_s": {"rev-vdW-DF2": [-0.7, 1.5, 3.0], "r²SCAN+rVV10": [-1.7, 0.7, 2.3], "optB88-vdW": [-1.6, 0.7, 2.4], "RPBE": [-2.1, 0.3, 2.0], "range": [1.4, 1.2, 1.0], "range_without_RPBE": [1.0, 0.8, 0.7]}}, "from_the_gas": {"about": "Of an ideal gas that is trapped at every collision, and then either leaves or takes this step, on 15 sites a nm².", "collisions_per_site_and_s_at_10_Pa": [4900.0, 4400.0, 4100.0], "log10_chance_per_collision": {"rev-vdW-DF2": [0.0, 0.0, 0.0], "r²SCAN+rVV10": [0.0, 0.0, 0.0], "optB88-vdW": [0.0, 0.0, 0.0], "RPBE": [0.0, 0.0, 0.0], "range": [0.0, 0.0, 0.0], "range_without_RPBE": [0.0, 0.0, 0.0]}}}, "in_rev-vdW-DF2": {"apart": {"MoCl5*": "Mo to 4 Mo; Cl to 2 Mo (×4)", "MoCl4*": "Mo to 4 Mo; Cl to 2 Mo (×3); Cl to 1 Mo", "Cl*": "Cl to 2 Mo"}, "along_the_path": {"before": {"eV_against_the_top_on_the_structures_mesh": 0.0, "parting_Mo1–Cl6_Å": 2.58, "bonded": "Mo to 4 Mo; Cl to 2 Mo (×4)"}, "top": {"eV_against_the_top_on_the_structures_mesh": 0.0, "parting_Mo1–Cl6_Å": 2.58, "bonded": "Mo to 4 Mo; Cl to 3 Mo (×2); Cl to 2 Mo (×2)"}, "after": {"eV_against_the_top_on_the_structures_mesh": -2.42, "parting_Mo1–Cl6_Å": 4.0, "bonded": "Mo to 6 Mo; Cl to 2 Mo (×2); Cl to 3 Mo (×2)"}}, "at_the_top": {"bonds_to_the_slab_Å": {"Mo1–Mo(s)": [2.67, 2.69, 3.02, 3.19], "Cl2–Mo(s)": [2.51, 2.83, 2.95], "Cl4–Mo(s)": [2.48, 2.59, 2.97], "Cl5–Mo(s)": [2.44, 2.53], "Cl6–Mo(s)": [2.41, 2.68]}, "own_bonds_Å": {"Mo1–Cl2": 2.58, "Mo1–Cl3": 2.4, "Mo1–Cl4": 2.56, "Mo1–Cl5": 2.58, "Mo1–Cl6": 2.58}, "bader_charge_e": -1.8, "bader_charges_e": {"Mo1": 0.97, "Cl2": -0.58, "Cl3": -0.53, "Cl4": -0.57, "Cl5": -0.55, "Cl6": -0.55}, "work_function_eV": {"clean": 4.45, "with_it": 5.23}, "d_band_centre_of_the_bonded_atoms_when_clean_eV": -0.18, "largest_move_of_a_slab_atom_Å": 0.18, "wavenumbers_cm-1": "27 39 69 76 117 122 128 134 148 174 187 215 223 237 255 271 280 312", "structure_Å": "Mo1 0.00 0.00 1.31; Cl2 0.25 2.55 1.58; Cl3 0.38 0.19 3.66; Cl4 2.55 0.04 1.41; Cl5 0.14 -2.48 2.00; Cl6 -2.39 -0.41 2.19; Mo(s) -1.49 0.68 -1.43; Mo(s) 0.50 -1.18 -1.43; Mo(s) 1.42 1.20 -0.61; Mo(s) -1.50 -1.91 0.16; Mo(s) -0.54 3.15 -0.72; Mo(s) 2.45 3.67 -0.03; Mo(s) 3.52 -0.66 -0.76; Mo(s) 4.50 1.76 -0.02; Mo(s) 0.53 -3.87 0.04; Mo(s) -3.48 -0.06 0.07"}}, "notes": ["Past the top further bonds part, to give MoCl* + 4 Cl*, so the path doesn't end at the equation's products, and any backward rate follows only from detailed balance."], "doubts": ["Some of these results are doubtful; see the notes after them."], "notes_on_the_results": {"doubts": ["On a rigid slab the saddle has no imaginary mode, so its lowest one is left out of the rates.", "On PET-MAD the molecule broke as it landed in 99 of 112 tries, so it probably also has a faster way to split than this one."]}, "run_times": ["a search for a fragment's poses with the learned potential PET-MAD (72 atoms): 1,555 s on 16 vCPUs (AMD EPYC).", "a search for a step's saddles with the learned potential PET-MAD (72 atoms): 699 s on 16 vCPUs (AMD EPYC).", "rev-vdW-DF2 search for a saddle and its ends in our DFT code, with the learned potential PET-MAD choosing the steps, 2 runs (72 atoms): 1,199 to 2,113 s each on 16 vCPUs (AMD EPYC).", "rev-vdW-DF2 relaxation of a slab in our DFT code (66 atoms): 29 s on 16 vCPUs (AMD EPYC).", "rev-vdW-DF2 single point on a slab in our DFT code, with a search for lower electronic states, 3 runs (66 to 72 atoms): 16 to 455 s each on 16 vCPUs (AMD EPYC, Intel Xeon).", "r²SCAN+rVV10 single point on a slab in our DFT code, with a search for lower electronic states, 2 runs (66 to 72 atoms): 117 to 256 s each on 16 vCPUs (AMD EPYC).", "optB88-vdW single point on a slab in our DFT code, with a search for lower electronic states, 2 runs (66 to 72 atoms): 36 to 54 s each on 16 vCPUs (AMD EPYC).", "RPBE single point on a slab in our DFT code, with a search for lower electronic states, 2 runs (66 to 72 atoms): 34 to 67 s each on 16 vCPUs (AMD EPYC).", "searches for saddles and their ends with a learned potential, and not DFT (72 atoms): 28 s on one shared H100.", "rev-vdW-DF2 force constants of an adsorbate by finite differences in our DFT code (72 atoms): 705 s on 16 vCPUs (AMD EPYC)."]}